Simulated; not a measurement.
{"formula": "ScAlO3", "space_group": "Pnma", "property": "quasiparticle band gap", "method": {"name": "G₀W₀ from r²SCAN, without phonons or spin–orbit coupling", "program": "dft", "known_error": "In our tests on 11 crystals to which it gave over 7 eV, G₀W₀ from r²SCAN missed the measured band gap by 0.45 eV on average and by up to 0.9, and was too wide in all five oxides and too narrow in three of four fluorides."}, "notes": ["Excitons absorb light below this gap: by some tens of meV in a covalent semiconductor, by up to several tenths of an eV in an oxide, and by 1 to 4 eV where molecular ions or separate groups, such as NO₂⁻ or VO₄³⁻, hold them.", "The DFT code gives the quasiparticle levels, and our own scripts extrapolate them in plane waves and k-points and interpolate them onto a denser mesh of k-points.", "Coordinates of k are in the reciprocal axes of the conventional cell."], "values": {"band_gap_eV": 7.7, "gap_type": "indirect", "valence_top_at": "Γ", "conduction_bottom_at": "zone-boundary point k = (0, 0, 0.5)", "least_direct_gap_eV": 7.85, "least_direct_gap_at": "Γ", "numerical_error_eV": 0.08, "quasiparticle_weight_at_valence_top": 0.79, "quasiparticle_weight_at_conduction_bottom": 0.79, "gap_between_the_same_states_in_r²SCAN_eV": 5.2, "gap_between_the_same_states_with_bare_exchange_eV": 17.9}, "structure": {"cell": {"a": 5.223, "b": 7.211, "c": 4.929}, "sites": [["Sc", "4c", 0.0695, 0.25, 0.4784], ["Al", "4a", 0, 0, 0], ["O", "4c", 0.4555, 0.25, 0.6208], ["O", "8d", 0.1947, 0.5617, 0.6915]], "relaxed_in": "r²SCAN", "starting_structure": "a measured one from the Crystallography Open Database"}, "ground_state": {"method": "r²SCAN", "program": "dft", "energy_above_hull_meV_per_atom": 15, "band_gap_eV": 5.19, "magnetic_order": "none"}, "notes_on_the_results": {"notes": ["On 32 k-points, with the screening and the empty bands cut off at 100 eV, G₀W₀'s gap is an unconverged 7.38 eV. Extrapolating the mesh, from 16 and 32 points, changes that by 0.00 eV. Extrapolating the basis, by runs with harder PAW files and cutoffs of up to 260 eV on a coarser mesh, and by a remainder that is fitted to higher cutoffs in small cells, changes it by +0.32 eV. The numerical error is about ±0.08 eV, mostly from the basis."]}, "run_times": {"this_property": ["G₀W₀@r²SCAN quasiparticle energies with their ground state, 5 runs (20 atoms): from 8 s (4 k-points, 486 bands, 100 eV screening cutoff) to 53 s (32 k-points, 486 bands, 100 eV screening cutoff) on 4 vCPUs (AMD EPYC), summing to 2.2 min.", "G₀W₀@r²SCAN quasiparticle energies with their ground state (20 atoms, 4 k-points, 1,847 bands, 260 eV screening cutoff): 51 s on 16 vCPUs (Intel Xeon).", "r²SCAN single point with band energies (20 atoms, 72 k-points, bands at 7 k-points): 6 s on 4 vCPUs (AMD EPYC 9R45).", "Together these used 23 vCPU-minutes."]}}